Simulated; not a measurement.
{"formula": "SrV2F12", "space_group": "P-4m2", "property": "orbital make-up of the electronic states", "method": {"name": "r²SCAN+rVV10, with Löwdin's projections of the states", "program": "our DFT code", "known_error": "In our tests on 61 crystals, our DFT code and VASP agreed within 0.05 eV on a centre and 1 point on a share nine times in ten, but another choice of orbitals often changes a share by 10 to 60% of itself, and typically moves a centre by 0.1 eV, or by 0.3 for an early metal's d and 0.7 for a metal's p."}, "notes": ["Our DFT code projects the states on free atoms' orbitals, made orthogonal by Löwdin's method, and our own script averages over energy, so counts and shares are approximate.", "A shell's centre is the mean energy of the middle 80% of its filled states, over all its element's atoms, and its marks are the means around their 10% and 90% points. Its count includes its share of the bonds, so a formally empty shell has one too.", "What a shell has below the lowest energy that is counted, as in the 2s bands of N, O and F, is left out, so its count can be short.", "Energies are from the valence-band top, and states are counted down to −12 eV. A shell may have gaps between its marks, so its centre is a mean and needn't be a level. Weight in a distant band can pull a mark far out, and the centre too.", "The shares of the highest filled and the lowest empty state are means over any states that are degenerate with them. Those within 0.3 eV can differ, since a flatter band nearby can outweigh that state.", "The rest of the states lies in shells that aren't named, such as most elements' outer s, or in no orbital, as between the atoms. Most metals' empty p shells aren't projected on, so their neighbours' counts and shares take in part of that weight.", "The empty d shell of Sr is projected on for the shares, and not for the counts.", "The d shell of Sr is wide enough to take in part of the neighbours' states, so its weight in the filled states can be too high.", "The remaining notes are on the crystal's structure and ground state.", "The gap of a halide in r²SCAN+rVV10 is typically 25 to 35% too narrow, by our tests."], "caution": "The crystal's structure or ground state is in some doubt; see the notes after the results.", "values": {"filled_shells": {"V 3d": {"electrons_per_atom": 2.6, "centre_eV": -3.53, "lower_mark_eV": -4.0, "upper_mark_eV": -3.0}, "F 2p": {"electrons_per_atom": 5.4, "centre_eV": -1.79, "lower_mark_eV": -3.6, "upper_mark_eV": -0.4}}, "shares_within_0.3_eV_of_the_valence_band_top_percent": {"F 2p": 99}, "shares_within_0.3_eV_of_the_conduction_band_bottom_percent": {"V 3d": 73, "F 2p": 24, "the rest": 2}, "shares_of_the_highest_filled_state_percent": {"F 2p": 99, "Sr 4d": 1}, "shares_of_the_lowest_empty_state_percent": {"V 3d": 75, "F 2p": 20, "Sr 4d": 2, "the rest": 2}}, "structure": {"cell": {"a": 5.224, "c": 8.033}, "sites": [["Sr", "1a", 0, 0, 0], ["V", "2g", 0, 0.5, 0.2717], ["F", "2g", 0, 0.5, 0.033], ["F", "2g", 0, 0.5, 0.4843], ["F", "8l", 0.2343, 0.2582, 0.2469]], "relaxed_in": "r²SCAN+rVV10", "starting_structure": "a calculated one, made by putting other elements into a structure from the Materials Project or the Crystallography Open Database and relaxing it with the learned potential PET-OMat"}, "ground_state": {"method": "r²SCAN+rVV10", "program": "our DFT code", "energy_above_hull_meV_per_atom": 55, "magnetic_order": "none"}, "notes_on_the_results": {"notes": ["The remaining notes are on the crystal's structure and ground state.", "The crystal lies 55 meV per atom above another structure of this formula, one built by analogy with a form of MgCr₂F₁₂, in space group P-1."]}, "run_times": {"this_property": ["Our DFT code, r²SCAN+rVV10 single point with density of states, 2 runs (15 atoms, 75 k-points, 847-point k-mesh for the density of states): 19 to 20 s each on 16 vCPUs (AMD EPYC).", "Of these, the runs added for the analysis of the shells (methods run: r²SCAN+rVV10) used 5.3 vCPU-minutes.", "Of these, the runs added for the analysis of the band edges (methods run: r²SCAN+rVV10) used 5.1 vCPU-minutes.", "A calculation may also rest on runs that weren't added for it."]}}